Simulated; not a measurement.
{"formula": "Ti3BiN", "space_group": "Cmcm", "property": "orbital make-up of the electronic states", "method": {"name": "r²SCAN, with Löwdin's projections of the states", "program": "our DFT code", "known_error": "In our tests on 61 crystals, our DFT code and VASP agreed within 0.05 eV on a centre and 1 point on a share nine times in ten, but another choice of orbitals often changes a share by 10 to 60% of itself, and typically moves a centre by 0.1 eV, or by 0.3 for an early metal's d and 0.7 for a metal's p."}, "notes": ["Our DFT code projects the states on free atoms' orbitals, made orthogonal by Löwdin's method, and our own script averages over energy, so counts and shares are approximate.", "A shell's centre is the mean energy of the middle 80% of its filled states, over all its element's atoms, and its marks are the means around their 10% and 90% points. Its count includes its share of the bonds, so a formally empty shell has one too.", "What a shell has below the lowest energy that is counted, as in the 2s bands of N, O and F, is left out, so its count can be short.", "Energies are from the Fermi level, and states are counted down to −12 eV, or −17 for Bi 6s. A shell may have gaps between its marks, so its centre is a mean and needn't be a level. Weight in a distant band can pull a mark far out, and the centre too.", "Densities of states are of both spins, and are converged to about 5%, except beside narrow peaks and in dips. Those at the Fermi level are averaged over about 0.1 eV, so beside a steep edge they take in its tail.", "The rest of the states lies in shells that aren't named, such as most elements' outer s, or in no orbital, as between the atoms. Most metals' empty p shells aren't projected on, so their neighbours' counts and shares take in part of that weight.", "These states are calculated without spin–orbit coupling, which would split Bi 6p."], "values": {"filled_shells": {"Ti 3d": {"electrons_per_atom": 2.8, "centre_eV": -2.01, "lower_mark_eV": -5.7, "upper_mark_eV": -0.3}, "Bi 6s": {"electrons_per_atom": 1.7, "centre_eV": -12.05, "lower_mark_eV": -13.1, "upper_mark_eV": -8.4}, "Bi 6p": {"electrons_per_atom": 3.7, "centre_eV": -3.75, "lower_mark_eV": -5.8, "upper_mark_eV": -1.7}, "N 2p": {"electrons_per_atom": 4.1, "centre_eV": -5.59, "lower_mark_eV": -6.4, "upper_mark_eV": -4.3}}, "states_at_the_fermi_level_per_eV_per_atom": 0.72, "mean_states_per_eV_per_atom_in_ranges_from_the_fermi_level": {"−1.5 to 0 eV": 0.65, "−0.3 to 0 eV": 0.59, "0 to 0.3 eV": 0.72, "0 to 1.5 eV": 0.97}, "shares_at_the_fermi_level_percent": {"Ti 3d": 88, "Bi 6p": 6, "N 2p": 1, "Bi 6s": 1, "the rest": 4}, "states_at_the_fermi_level_per_eV_per_atom_of_its_element": {"Ti 3d": 1.06, "Bi 6s": 0.022, "Bi 6p": 0.2, "N 2p": 0.042}}, "structure": {"cell": {"a": 3.218, "b": 12.563, "c": 7.921}, "sites": [["Ti", "4c", 0, 0.0434, 0.25], ["Ti", "8f", 0, 0.3994, 0.0621], ["Bi", "4c", 0, 0.7374, 0.25], ["N", "4a", 0, 0, 0]], "relaxed_in": "r²SCAN", "starting_structure": "a calculated one from the Open Quantum Materials Database"}, "ground_state": {"method": "r²SCAN", "program": "our DFT code", "energy_above_hull_meV_per_atom": 51, "magnetic_order": "none"}, "notes_on_the_results": {"notes": ["Within 1.5 eV of the Fermi level the density of states, per eV and atom and averaged over about 0.1 eV, is highest (1.30) at +1.15 eV. Within 1.5 eV of the Fermi level it is lowest (0.49) at −0.30 eV."]}, "run_times": {"this_property": ["Our DFT code, r²SCAN single point with density of states (10 atoms, 605 k-points, 3,969-point k-mesh for the density of states): 45 s on 16 vCPUs (AMD EPYC)."]}}